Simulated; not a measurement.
{"formula": "AgCu3Ni4O12", "space_group": "Im-3", "property": "relaxed structure and formation energy", "method": {"name": "r²SCAN+U (U = 2.4 eV on Ni)", "program": "dft", "known_error": "On oxides and halides with a U in our tests, it missed measured formation enthalpies by 0.03 eV per atom and volumes by 1% on average. Its competing phases and elements may have used any of our builds. Put on one zero, their energies agreed within 0.13 meV per atom in nine of ten, but about one magnetic run in fifty ended in another state."}, "notes": ["A learned potential took the relaxation's first steps, and DFT finished it. No distortion of lower symmetry was looked for, except any that an order of spins or orbitals brings, so the crystal may be unstable against one.", "The hull is built from a list of measured and predicted phases of these elements, in the same method. Most of those were relaxed by a learned potential and then loosely by DFT, which in a few left the potential's cell as it was.", "The energies of the metals with a U, and of O₂, F₂ and Cl₂, each have a shift that is fitted to measured formation enthalpies.", "The states at the Fermi level are averaged over about 0.1 eV.", "The formation energy is relative to fcc Ag, fcc Cu, Ni's fitted energy and O₂'s fitted energy.", "Our list of phases has no other structure of this formula, so none was compared.", "r²SCAN binds monovalent Cu in oxides too weakly against divalent Cu and the metal, by about 0.1 eV for each Cu atom in our test against measurement. So it makes Cu₂O unstable against CuO and Cu, though the real one is stable.", "r²SCAN+U can choose the wrong magnetic order, or give one to a crystal that really has none."], "caution": "Some of these results are doubtful; see the notes after them.", "structure": {"cell": {"a": 7.185}, "sites": [["Ag", "2a", 0, 0, 0], ["Cu", "6b", 0, 0.5, 0.5], ["Ni", "8c", 0.25, 0.25, 0.25], ["O", "24g", 0, 0.1746, 0.3144]], "relaxed_in": "r²SCAN+U (U = 2.4 eV on Ni)", "before_relaxation": {"source": "a calculated one from the Open Quantum Materials Database", "space_group": "Im-3", "cell": {"a": 7.227}, "sites": [["Ag", "2a", 0, 0, 0], ["Cu", "6b", 0, 0.5, 0.5], ["Ni", "8c", 0.25, 0.25, 0.25], ["O", "24g", 0, 0.1714, 0.3145]]}}, "values": {"formation_energy_eV_per_atom": -0.696, "energy_above_hull_meV_per_atom": 96, "band_gap_eV": 0.0, "states_at_fermi_level_per_eV_per_atom": 0.63, "unenhanced_sommerfeld_coefficient_mJ_per_K2_per_mol_of_atoms": 1.49, "density_g_per_cm3": 6.49, "volume_Å3_per_atom": 9.27, "magnetic_order": "ferrimagnetic", "kind_of_order_is_decided_in_this_method": true, "net_moment_μB_per_formula_unit": 2.0, "dimensions_of_bonding": 3, "is_polar": false, "nearest_neighbours_Å": {"Cu–O": 1.83, "Ni–O": 1.93, "Ag–O": 2.58}, "neighbours": {"Ag": "12 O at 2.58 Å [AgO₁₂ icosahedron]", "Cu": "4 O at 1.83 Å [CuO₄ square, angles 86 to 94°]", "Ni": "6 O at 1.93 Å [NiO₆ octahedron]", "O": "1 Cu at 1.83 Å, 2 Ni at 1.93 Å and 1 Ag at 2.58 Å"}, "shortest_distances_of_other_pairs_Å": {"Ag–Ni": 3.11, "Cu–Ni": 3.11, "Ag–Cu": 3.59, "Cu–Cu": 3.59, "Ni–Ni": 3.59}, "lowest_mixture_of_other_formulas": [{"formula": "Ni7O8", "space_group": "Fm-3m", "share_of_atoms": 0.429, "formation_energy_eV_per_atom": -1.166, "structure_is_from": "our own calculations"}, {"formula": "Cu3O4", "space_group": "P2_1/c", "share_of_atoms": 0.233, "formation_energy_eV_per_atom": -0.753, "structure_is_by_analogy": true}, {"formula": "AgCuO2", "space_group": "P6_3/mmc", "share_of_atoms": 0.2, "formation_energy_eV_per_atom": -0.585}, {"formula": "O2", "share_of_atoms": 0.138}], "energy_above_that_mixture_meV_per_atom": 96}, "notes_on_the_results": {"notes": ["Through its 12 O, Ag shares faces with 8 Ni, and edges with 6 Cu. Through its 4 O, Cu shares edges with 2 Ag, and corners with 8 Ni. Through its 6 O, Ni shares faces with 2 Ag, and corners with 6 Cu and 6 Ni (Ni–O–Ni 137°).", "The AgCuO₂ in the mixture lies 28 meV per atom below a measured form, which is in space group C2/m (COD 1509290).", "Occupations of the d shells' natural orbitals, out of 1 for each spin, with U = 2.4 eV on Ni: Ni, majority 0.99 × 3, 0.83 × 2 and minority 1.00, 0.99 × 2, 0.26 × 2.", "The electrons with a U may settle in several states, and this is the lowest that a search found in this cell.", "The crystal comes out as a metal with its U, which suits insulators: a U favours moments, and an order of charges or orbitals that would open a gap can be missed."]}, "run_times": {"relaxation_and_ground_state": ["The learned potential PET-OMat, first guess at the structure, which DFT may not use (20 atoms): 12 s on 4 vCPUs (AMD EPYC).", "r²SCAN+U single point, 22 runs (20 atoms): from 10 s (3×3×3 k-mesh, spin-polarised, light settings) to 2.2 min (4×4×4 k-mesh, spin-polarised) on 4 vCPUs (Intel Xeon), summing to 16 min.", "r²SCAN+U single point, 12 runs (spin-polarised): from 8 s (20 atoms, 5×5×5 k-mesh, light settings) to 5.7 min (40 atoms, 256 k-points) on 16 vCPUs (Intel Xeon), summing to 14 min.", "r²SCAN+U search for the lowest filling of the orbitals, 3 runs (20 atoms, 3×3×3 k-mesh, spin-polarised, light settings): 20 to 47 s each on 4 vCPUs (Intel Xeon), summing to 1.7 min.", "r²SCAN+U relaxation, 2 runs (spin-polarised): 14 s (20 atoms, 6×6×6 k-mesh, 6 steps) and 8.6 min (40 atoms, 108 k-points, 11 steps) on 16 vCPUs (Intel Xeon).", "r²SCAN+U single point, 5 runs (spin-polarised, light settings): from 43 s to 9.0 min (both of those: 20 atoms, 5×5×5 k-mesh) on 16 vCPUs, summing to 18 min.", "r²SCAN+U single point with band energies, 2 runs (20 atoms, 8×8×8 k-mesh, spin-polarised): 13 s (bands at 2 k-points) and 45 s (bands at 90 k-points) on 16 vCPUs (Intel Xeon).", "Together these used 12 vCPU-hours."]}}